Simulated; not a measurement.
{"material": "AgMg(110) on ZrC(001) (rock salt structure)", "family": "metal films on conducting carbides and nitrides", "design": {"metal": "AgMg(110)", "substrate": "ZrC(001)"}, "interface": "AgMg(110) on ZrC(001) (rock salt structure)", "metal_structure": "caesium chloride", "model": "A clean film on a clean face, at 0 K. It is strained to a common cell with at least six of its atoms to a layer, and never to a smaller one or a multiple of that, even where the two lattices match, so it usually meets the face at many different sites. The work of adhesion is the work to part them, or twice the metal's surface energy if that is less. The contact angle follows from it by the Young–Dupré equation.", "method": "r²SCAN+rVV10 with PAW at 450 eV, in the DFT code. The learned potential PET-MAD searched for the face's reconstruction and the film's placing, and DFT relaxed the lowest that it found, with the ceramic's lower half held and the film's outer layers rigid. There is no dipole correction. Each material's crystal and surface energy, and an insulator's band edges, were calculated once beforehand, and aren't among this design's timed runs.", "check_against_measurements": {"summary": "The work of adhesion was compared with published wetting, mostly read at second hand (Samsonov 1980, Xiao 1996, Nicholas 1998, Frage 2002, and others). Nearly all is of liquid drops, whose works were divided by 0.78, the median ratio of the liquids' measured tensions to the calculated surface energies. Only six pairs on these crystals were scored, too few for a verdict. Changes between Ag, Cu, Co and Ni on TiN were 0.89 J/m² off, against 1.68 for predicting none. The one change of substrate was 2.7 J/m² off, against a single doubtful angle for Co on ZrN, so the least change is supported only for a change of metal. On TiN and TiC, Ag, Cu, Co and Sn came out 0.5 to 1.2 J/m² too high. Pairs that reacted in the laboratory or were disputed were left out, though some are allowed here, such as Co on TiC. The angle was not scored, and the height is unchecked. Those six are all on the rock salt structure. Two that were found later, Cu on Mo₂C and Ag on Ti₂SnC, were missed by 0.1 and 0.2 J/m². The second was calculated to wet fully, so its value is just twice silver's surface energy. The other structures are unchecked, as are films of Sb, Bi and compounds.", "properties": {"work of adhesion": {"bar": "missed, with an error in a change of 1.30 J/m² where at most 0.45 was allowed, on 4 independent changes where 8 were needed", "least_change_taken_as_resolved": "1.5 J/m²"}}}, "warnings": ["The film is perfectly ordered, and none of its elements is let gather at a face. Its contact angle is only formal."], "work_of_adhesion_J_per_m2": 1.72, "work_to_part_J_per_m2": 1.72, "work_to_part_before_sides_relax_J_per_m2": 2.28, "work_to_part_by_PET_MAD_J_per_m2": 1.47, "given_back_as_sides_relax_J_per_m2": {"film": 0.52, "ceramic": 0.04}, "contact_angle_degrees": 54, "metal_surface_energy_J_per_m2": 1.09, "ceramic_surface_energy_mean_of_both_faces_J_per_m2": 2.0, "first_layer_above_highest_ceramic_atom_angstrom": 2.47, "first_layer_to_nearest_ceramic_atom": {"Ag–Zr": {"least_angstrom": 2.94, "mean_angstrom": 3.12, "film_atoms": 3, "film_atoms_near_the_least": 3, "near_means_within_angstrom": 0.35}, "Ag–C": {"least_angstrom": 2.26, "mean_angstrom": 2.78, "film_atoms": 3, "film_atoms_near_the_least": 2, "near_means_within_angstrom": 0.35}, "Mg–Zr": {"least_angstrom": 2.93, "mean_angstrom": 3.12, "film_atoms": 3, "film_atoms_near_the_least": 3, "near_means_within_angstrom": 0.35}, "Mg–C": {"least_angstrom": 2.23, "mean_angstrom": 2.77, "film_atoms": 3, "film_atoms_near_the_least": 2, "near_means_within_angstrom": 0.35}}, "in_the_top_angstrom_of_a_cell_of_the_bare_face": "1 C and 1 Zr", "area_angstrom2": 44.2, "film_principal_strains": [0.0115, -0.0463], "angle_as_laid_between_film_shortest_in_plane_bond_and_face_shortest_repeat_degrees": 11.3, "k_mesh": [5, 3, 1], "crystals": ["AgMg is indexed in Pm-3m, with a = 3.288 Å, as DFT relaxed it. It started from the Crystallography Open Database's entry 1509456, which PET-MAD relaxed first."], "structure_relaxed_by_PET_MAD": {"cell_angstrom": [[3.326, 3.326, 0.0], [-6.651, 6.651, 0.0], [0.0, 0.0, 27.829]], "elements": ["Zr", "Zr", "Zr", "Zr", "C", "C", "C", "C", "Zr", "Zr", "Zr", "Zr", "C", "C", "C", "C", "Zr", "Zr", "Zr", "Zr", "C", "C", "C", "C", "Zr", "Zr", "Zr", "Zr", "C", "C", "C", "C", "Mg", "Mg", "Mg", "Ag", "Ag", "Ag", "Mg", "Mg", "Mg", "Ag", "Ag", "Ag", "Mg", "Mg", "Mg", "Ag", "Ag", "Ag", "Mg", "Mg", "Mg", "Ag", "Ag", "Ag"], "positions_angstrom": [[-1.663, 4.988, 5.564], [-4.988, 4.988, 5.564], [1.663, 1.663, 5.564], [-1.663, 1.663, 5.564], [0.0, 6.65, 5.5], [-3.325, 6.65, 5.5], [-3.325, 9.976, 5.5], [0.0, 3.324, 5.5], [-3.326, 3.326, 7.834], [-3.326, 6.651, 7.834], [0.0, 0.0, 7.834], [-0.0, 3.326, 7.834], [-1.663, 4.988, 7.834], [-4.988, 4.988, 7.834], [1.663, 1.663, 7.834], [-1.663, 1.663, 7.834], [-1.671, 4.999, 10.16], [-4.992, 4.995, 10.186], [1.669, 1.658, 10.184], [-1.653, 1.655, 10.15], [-3.327, 3.326, 10.182], [-3.325, 6.65, 10.237], [0.005, -0.006, 10.225], [0.0, 3.324, 10.183], [0.023, 6.632, 12.381], [-3.317, 6.646, 12.523], [-3.33, 9.986, 12.48], [-0.016, 3.345, 12.412], [-1.652, 4.981, 12.507], [-4.961, 4.962, 12.613], [1.653, 1.675, 12.516], [-1.67, 1.673, 12.503], [-3.085, 9.737, 15.698], [-5.112, 11.759, 14.722], [-7.777, 14.427, 14.813], [-5.39, 8.716, 14.727], [-8.203, 11.528, 14.822], [-10.196, 13.519, 15.666], [-4.731, 8.057, 17.735], [-6.842, 10.17, 17.013], [-8.98, 12.311, 17.663], [-4.264, 10.916, 17.758], [-6.336, 12.992, 16.937], [-8.446, 15.101, 17.651], [-3.024, 9.671, 20.004], [-5.241, 11.888, 20.004], [-7.458, 14.105, 20.004], [-5.795, 9.117, 20.005], [-8.012, 11.334, 20.005], [-10.229, 13.551, 20.005], [-4.687, 8.008, 22.329], [-6.904, 10.225, 22.329], [-9.121, 12.442, 22.329], [-4.133, 10.78, 22.329], [-6.35, 12.997, 22.329], [-8.567, 15.214, 22.329]]}, "structure_relaxed_by_DFT": {"cell_angstrom": [[3.326, 3.326, 0.0], [-6.651, 6.651, 0.0], [0.0, 0.0, 27.829]], "elements": ["Zr", "Zr", "Zr", "Zr", "C", "C", "C", "C", "Zr", "Zr", "Zr", "Zr", "C", "C", "C", "C", "Zr", "Zr", "Zr", "Zr", "C", "C", "C", "C", "Zr", "Zr", "Zr", "Zr", "C", "C", "C", "C", "Mg", "Mg", "Mg", "Ag", "Ag", "Ag", "Mg", "Mg", "Mg", "Ag", "Ag", "Ag", "Mg", "Mg", "Mg", "Ag", "Ag", "Ag", "Mg", "Mg", "Mg", "Ag", "Ag", "Ag"], "positions_angstrom": [[-1.663, 4.988, 5.564], [-4.988, 4.988, 5.564], [1.663, 1.663, 5.564], [-1.663, 1.663, 5.564], [0.0, 6.65, 5.5], [-3.325, 6.65, 5.5], [-3.325, 9.976, 5.5], [0.0, 3.324, 5.5], [-3.326, 3.326, 7.834], [-3.326, 6.651, 7.834], [0.0, 0.0, 7.834], [0.0, 3.326, 7.834], [-1.663, 4.988, 7.834], [-4.988, 4.988, 7.834], [1.663, 1.663, 7.834], [-1.663, 1.663, 7.834], [-1.669, 4.995, 10.147], [-4.989, 4.989, 10.172], [1.671, 1.655, 10.174], [-1.654, 1.654, 10.145], [-3.326, 3.326, 10.181], [-3.324, 6.65, 10.222], [0.006, -0.006, 10.218], [0.003, 3.323, 10.181], [0.022, 6.629, 12.393], [-3.316, 6.641, 12.519], [-3.329, 9.98, 12.488], [-0.013, 3.339, 12.414], [-1.65, 4.975, 12.492], [-4.963, 4.963, 12.602], [1.656, 1.669, 12.502], [-1.673, 1.673, 12.503], [-3.108, 9.762, 15.726], [-5.103, 11.755, 14.723], [-7.8, 14.452, 14.814], [-5.365, 8.693, 14.705], [-8.218, 11.545, 14.786], [-10.186, 13.513, 15.683], [-4.74, 8.068, 17.749], [-6.829, 10.16, 16.869], [-8.955, 12.286, 17.672], [-4.302, 10.959, 17.776], [-6.351, 13.007, 16.889], [-8.446, 15.101, 17.669], [-3.031, 9.679, 20.019], [-5.248, 11.896, 20.019], [-7.465, 14.113, 20.019], [-5.802, 9.125, 20.019], [-8.02, 11.342, 20.019], [-10.237, 13.559, 20.019], [-4.694, 8.017, 22.344], [-6.911, 10.234, 22.344], [-9.128, 12.451, 22.344], [-4.14, 10.788, 22.344], [-6.357, 13.005, 22.344], [-8.574, 15.222, 22.344]]}, "run_times": ["search of a film's placings with PET-MAD (56 atoms): 46 s on 16 vCPUs (AMD EPYC).", "r²SCAN+rVV10 relaxation of a slab, 5 runs (24 to 56 atoms): 48 to 148 s each on 16 vCPUs (AMD EPYC, Intel Xeon)."]}